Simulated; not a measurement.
{"formula": "Ba2IrIn", "space_group": "Cm", "property": "one free layer's structure and bands, and the energy to peel it off the crystal", "method": {"name": "r²SCAN+rVV10", "program": "dft", "known_error": "In our tests its exfoliation energies lay within the wide scatter of measurements for three crystals and 35% under the one measurement for a fourth, and of gapless layers only graphene has been compared, whose work function it put 0.3 eV too low."}, "notes": ["The layer's values leave out spin–orbit coupling.", "The layer was relaxed with about 14 Å of vacuum between its images, keeping its symmetry, and wasn't tested for distortions or unstable vibrations.", "The space group and the ground state are the bulk crystal's, as are the sizes of the errors in the later notes, though their warnings about the method hold for the layer too."], "caution": "Some of these results are doubtful; see the notes after them.", "structure": {"free_layer": {"layer_group_in_its_standard_setting": "cm2m", "cell": {"a": 4.682, "b": 4.706, "gamma": 119.83}, "columns": ["element", "x", "y", "height_Å"], "atoms": [["Ba", 0.0191, 0.0381, -2.048], ["Ba", 0.0191, 0.0381, 2.048], ["Ir", 0.3543, 0.7087, 0.0], ["In", 0.6867, 0.3734, 0.0]], "relaxed_in": "r²SCAN+rVV10"}, "bulk_crystal": {"cell": {"a": 8.835, "b": 4.236, "c": 8.8, "beta": 106.6}, "sites": [["Ba", "2a", 0, 0, 0], ["Ba", "2a", 0.1449, 0, 0.5115], ["Ir", "2a", 0.4673, 0, 0.2551], ["In", "2a", 0.7723, 0, 0.2559]], "relaxed_in": "r²SCAN+rVV10", "starting_structure": "a calculated one from the Alexandria database"}}, "values": {"exfoliation_energy_meV_per_Å2": null, "layer_band_gap_eV": null, "layer_spacing_in_the_crystal_Å": 8.43, "shortest_contact_between_layers_Å": 4.82}, "ground_state": {"method": "r²SCAN+rVV10", "program": "dft", "energy_above_hull_meV_per_atom": 127, "magnetic_order": "ferromagnetic", "kind_of_order_is_decided_in_this_method": false}, "notes_on_the_results": {"notes": ["Those differ slightly, which adds to the error of any difference between the runs, and can by itself fail a check.", "As the free layer relaxes it breaks or forms bonds (Ba–Ir goes from 4.11 to 3.42 Å), so it's no longer the crystal's layer. The state of the free layer is in doubt, since its cell was still changing at our limit on its steps. So the relaxed layer's figures are unreliable, and none is given as a value. Its structure is given as its runs left it.", "The crystal's moments died in the free layer, and its values are without them. A run can lose moments even where they would lower its energy, so the layer may still be magnetic.", "The shortest contact between the crystal's layers is Ba–Ba, which may be partly a chemical bond, unlike those in the van der Waals crystals of our tests.", "The remaining notes are on the crystal's structure and ground state.", "The magnetic order is undecided, since no order with opposed spins was tried. DFT often gives a metal weak moments that the real one lacks, so this one's may not be real."]}, "run_times": {"this_property": ["r²SCAN+rVV10 single point, 3 runs (4 atoms, 1,352 k-points, spin-polarised): 57 s to 1.8 min each on 16 vCPUs (AMD EPYC), summing to 3.8 min.", "r²SCAN+rVV10 single point, 3 runs (4 atoms, 169 k-points, spin-polarised, cell with vacuum): 82 s to 2.5 min each on 16 vCPUs (AMD EPYC), summing to 5.3 min.", "r²SCAN+rVV10 single point (4 atoms, 144 k-points, cell with vacuum): 32 s on 4 vCPUs (AMD EPYC).", "r²SCAN+rVV10 relaxation in a fixed cell, 11 runs (4 atoms, 169 k-points, cell with vacuum): from 38 s (3 steps) to 3.3 min (spin-polarised, 4 steps) on 16 vCPUs (AMD EPYC), summing to 19 min.", "r²SCAN+rVV10 single point with band energies (4 atoms, 144 k-points, bands at 146 k-points, cell with vacuum): 25 s on 16 vCPUs (AMD EPYC).", "Together these used 7.7 vCPU-hours."]}}